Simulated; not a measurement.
{"formula": "CaMg2VF8", "space_group": "Cmmm", "property": "relaxed structure and formation energy", "method": {"name": "r²SCAN+U (U = 1 eV on V)", "program": "dft", "known_error": "On oxides and halides with a U in our tests, it missed measured formation enthalpies by 0.03 eV per atom and volumes by 1% on average. Its competing phases and elements may have used any of our builds. Put on one zero, their energies agreed within 0.13 meV per atom in nine of ten, but about one magnetic run in fifty ended in another state."}, "notes": ["A learned potential took the relaxation's first steps, and DFT finished it. No distortion of lower symmetry was looked for, except any that an order of spins or orbitals brings, so the crystal may be unstable against one.", "The hull is built from a list of measured and predicted phases of these elements, in the same method. Most of those were relaxed by a learned potential and then loosely by DFT, which in a few left the potential's cell as it was.", "The energies of the metals with a U, and of O₂, F₂ and Cl₂, each have a shift that is fitted to measured formation enthalpies.", "In our tests on fluorides of Cr and Co, the method favoured the metal's higher valence by about 0.2 eV per metal atom, which bears on the energy above the hull.", "A label such as F1 counts that element's sites, in the structure's order.", "The formation energy is relative to fcc Ca, hcp Mg, V's fitted energy and F₂'s fitted energy.", "Our list of phases has no other structure of this formula, so none was compared.", "In our tests on five chlorides and bromides, the gap in r²SCAN with a U was up to 1.5 eV too narrow. We have tested no fluoride, whose gap may be several eV too narrow.", "r²SCAN+U can choose the wrong magnetic order, or give one to a crystal that really has none."], "caution": "Some of these results are doubtful; see the notes after them.", "values": {"formation_energy_eV_per_atom": -3.695, "energy_above_hull_meV_per_atom": 43, "band_gap_eV": 2.88, "gap_is_direct": true, "least_direct_gap_eV": 2.88, "density_g_per_cm3": 3.24, "volume_Å3_per_atom": 12.44, "magnetic_order": "ferromagnetic", "kind_of_order_is_decided_in_this_method": false, "net_moment_μB_per_formula_unit": 3.0, "dimensions_of_bonding": 3, "is_polar": false, "nearest_neighbours_Å": {"Mg–F": 1.96, "V–F": 2.08, "Ca–F": 2.21}, "neighbours": {"Ca": "6 F (2 at 2.21 and 4 at 2.23 Å) [CaF₆ octahedron, angles 81 to 99°]", "Mg": "6 F (2 at 1.96 and 4 at 2.04 Å) [MgF₆ octahedron, angles 74 to 103°]", "V": "6 F (4 at 2.08 and 2 at 2.12 Å) [VF₆ octahedron]", "F1": "2 Mg at 2.04 Å and 1 Ca at 2.21 Å", "F2": "2 Mg at 2.04 Å and 1 V at 2.12 Å", "F3": "1 Mg at 1.96 Å, 1 V at 2.08 Å and 1 Ca at 2.23 Å"}, "shortest_distances_of_other_pairs_Å": {"Mg–Mg": 3.11, "Ca–V": 3.18, "Mg–V": 3.75, "Ca–Mg": 3.78}, "lowest_mixture_of_other_formulas": [{"formula": "MgF2", "space_group": "P4_2/mnm", "share_of_atoms": 0.5, "formation_energy_eV_per_atom": -3.849, "structure_is_from": "the Materials Project"}, {"formula": "CaF2", "space_group": "Fm-3m", "share_of_atoms": 0.25, "formation_energy_eV_per_atom": -4.259, "structure_is_from": "the Materials Project"}, {"formula": "VF2", "space_group": "P4_2/mnm", "share_of_atoms": 0.25, "formation_energy_eV_per_atom": -2.998, "structure_is_from": "the Materials Project"}], "energy_above_that_mixture_meV_per_atom": 43}, "structure": {"cell": {"a": 6.82, "b": 6.876, "c": 6.368}, "sites": [["Ca", "2a", 0, 0, 0], ["Mg", "4l", 0, 0.5, 0.2561], ["V", "2d", 0, 0, 0.5], ["F", "4i", 0, 0.322, 0], ["F", "4j", 0, 0.3083, 0.5], ["F", "8o", 0.2123, 0, 0.2656]], "relaxed_in": "r²SCAN+U (U = 1 eV on V)", "before_relaxation": {"source": "a calculated one from the Alexandria database", "space_group": "Cmmm", "cell": {"a": 6.914, "b": 6.978, "c": 6.473}, "sites": [["Ca", "2a", 0, 0, 0], ["Mg", "4l", 0, 0.5, 0.2554], ["V", "2d", 0, 0, 0.5], ["F", "4i", 0, 0.3217, 0], ["F", "4j", 0, 0.3093, 0.5], ["F", "8o", 0.212, 0, 0.2637]]}}, "notes_on_the_results": {"notes": ["Another state ties with parallel spins, which are shown by convention.", "The lowest orders that were compared lie within 1 meV per magnetic atom of each other, so in this method the crystal would order only below about 10 K, if at all, unless other pairs of spins couple more strongly.", "Through its 6 F, Ca shares edges with 2 V, and corners with 8 Mg. Through its 6 F, Mg shares edges with 2 Mg, and corners with 4 Ca and 4 V. Through its 6 F, V shares edges with 2 Ca, and corners with 8 Mg.", "The magnetic order is undecided, since the lowest states are too close to rank with confidence.", "The gap depends on the order: in r²SCAN+U and on the same k-points, another state, with opposed spins and no net moment, has a gap that is 0.12 eV wider.", "Occupations of the d shells' natural orbitals, out of 1 for each spin, with U = 1 eV on V: V, majority 1.00 × 2, 0.99, 0.11, 0.10 and minority 0.10, 0.09, 0.03 × 3.", "The band gap is direct, at Γ. Both edges of the gap belong to the majority spin. The valence bands are as high at the zone-boundary point k = (0, 0, 0.5), to within 0.01 eV. Here k is in the reciprocal axes of the conventional cell."]}, "run_times": {"relaxation_and_ground_state": ["The learned potential PET-OMat, first guess at the structure, which DFT may not use (12 atoms): 8 s on 4 vCPUs (Intel Xeon).", "r²SCAN+U single point, 10 runs: from 10 s (12 atoms, 72 k-points, light settings) to 24 s (12 atoms, 72 k-points, spin-polarised) on 4 vCPUs, summing to 2.7 min.", "r²SCAN+U single point (24 atoms, 128 k-points, spin-polarised): 19 s on 16 vCPUs (AMD EPYC).", "r²SCAN+U relaxation (12 atoms, 72 k-points, spin-polarised, 6 steps): 11 s on 16 vCPUs (AMD EPYC).", "r²SCAN+U single point with band energies, 2 runs (12 atoms, 256 k-points, spin-polarised): 7 s (bands at 16 k-points) and 14 s (bands at 91 k-points) on 16 vCPUs (AMD EPYC).", "Together these used 25 vCPU-minutes."]}}